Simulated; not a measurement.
{"formula": "NaBH4", "space_group": "P4_2/nmc", "property": "the thermal expansion, the Grüneisen parameter, and the volume and bulk modulus when warm", "method": {"name": "quasi-harmonic phonons, starting from the crystal as relaxed in r²SCAN", "program": "The DFT code; the learned potential PET-OMAD; the learned potential PET-MAD; the learned potential PET-OMat", "settings": {"functional": "PBEsol", "axes": false}, "run_in": "PBEsol", "in_general": "Phonons at a few wavevectors are calculated with the crystal pulled and pushed, after relaxing it in the chosen functional. Grüneisen's relation gives the expansion, at the volume of 0 K. Further anharmonicity and magnetic disorder are left out. For 50 simple crystals at 300 K, PBEsol and r²SCAN were typically 5–10% off measurement, and one time in ten a quarter off (Adachi, 2009; Corruccini and Gniewek, 1961; others). The DFT code gives the forces and stresses. Our own scripts take the compliance and the phonons by finite differences, and sum over the modes. Learned potentials, on structures that they relaxed, usually guide the choice of wavevectors and swelling.", "caveats": ["At room temperature it is cubic, with its BH₄ ions oriented at random. This is the ordered tetragonal form that it takes when cold."]}, "caution": "Some of these results are doubtful; see the notes after them.", "structure": {"origin_choice": 2, "cell": {"a": 4.294, "c": 5.802}, "sites": [["Na", "2a", 0.75, 0.25, 0.75], ["B", "2b", 0.75, 0.25, 0.25], ["H", "8g", 0.25, 0.5175, 0.6295]], "relaxed_in": "r²SCAN", "starting_structure": "a calculated one from the Materials Project"}, "values": {"mean_linear_thermal_expansion_at_300_K_by_PBEsol_in_10⁻⁶/K": null, "mean_linear_thermal_expansion_from_300_to_1000_K_by_PBEsol_in_10⁻⁶/K": null, "mean_Grüneisen_parameter_at_300_K_by_PBEsol": null, "thermal_pressure_coefficient_at_300_K_by_PBEsol_in_MPa/K": null, "Reuss_bulk_modulus_at_300_K_by_PBEsol_in_GPa": null, "heat_capacity_at_constant_pressure_at_300_K_by_PBEsol_in_J/(K·mol_of_atoms)": null, "volume_at_300_K_with_vibrations_by_PBEsol_in_Å³_per_atom": null, "mean_linear_thermal_expansion_at_300_K_in_the_full_quasi-harmonic_approximation_by_PBEsol_in_10⁻⁶/K": null, "share_of_the_positive_part_of_the_expansion_at_300_K_that_modes_with_a_negative_Grüneisen_parameter_cancel_by_PBEsol_in_%": null}, "notes_on_the_results": {"notes": ["Thermal expansion, quasi-harmonic to first order, in the DFT code with PBEsol, after relaxing the crystal again in that method, to 8.82 Å³ per atom. The expansion isn't settled, since some modes change so steeply with strain that the approximation fails by 300 K, as it does near a soft mode or in a very anharmonic crystal. The mode most at fault lies at 67 cm⁻¹, with 84% of its kinetic energy on Na, and has a Grüneisen parameter of 5.1. Taken at face value it gives a mean linear coefficient of 90.3 × 10⁻⁶/K. The numbers that follow may be far off, and aren't counted as results. The phonons are frozen waves at one special wavevector, in a supercell of 24 atoms, with the crystal pulled and pushed by up to 0.8%. The wavevectors were chosen by the learned potentials PET-OMAD and PET-MAD, which give 93.3 and 72.5 × 10⁻⁶/K for the mean coefficient, on structures that the potentials relaxed and DFT didn't.", "At 300 K the mean linear coefficient is 90.3 × 10⁻⁶/K. The mean coefficient is 57.4 at 100 K and 82.0 at 200 K. By 400 K its mean length has changed by over 1.7%, beyond which this first-order theory isn't trusted. At face value, and if the crystal stays solid, it gives 94.2 at 400 K, 96.4 at 500 K, 99.0 at 700 K, 101 at 1000 K, 102 at 1300 K and an average of 97.7 from 300 to 1000 K, which isn't counted as a result. The modes and the stiffness are kept as at 0 K, so a real crystal's coefficient usually rises further when hot.", "At 300 K the coefficient is the mean Grüneisen parameter, 2.12, times the heat capacity, 2.20 J/(K cm³), over three times the bulk modulus, 17.2 GPa by Reuss's bound, all at the volume that zero-point motion gives at 0 K. The first two multiply to the thermal pressure coefficient, by which the pressure rises at fixed volume: 4.66 MPa/K. The full quasi-harmonic approximation, which lets the crystal soften as it swells, runs away by 300 K. Here the full approximation takes each frequency as a straight line in the strain. In our test on seven cubic crystals, a fifth to a third of its rise over the first-order value came from that simplification.", "The lowest third of the modes, at 146 cm⁻¹ on average and with 50% of their kinetic energy on Na, have a Grüneisen parameter of 2.37, and add 65.0 × 10⁻⁶/K to the mean coefficient. For the middle third (692 cm⁻¹, 91% on H) those are 1.77 and 25.1, and for the highest (1970 cm⁻¹, 95% on H) 0.16 and 0.2. Each parameter may be off by 0.4 or more. No mode at these wavevectors has a negative Grüneisen parameter.", "Zero-point motion changes the static crystal's volume by +5.68%, and warming to 300 K by a further +5.76%, which makes 9.85 Å³ per atom. That takes the bulk modulus from the static crystal's 21.2 GPa to 13.2. The heat capacity at 300 K is 12.3 J/(K·mol of atoms) at constant volume, and 14.4 at constant pressure.", "The calculated modes' frequencies follow, in cm⁻¹ at the volume of 0 K, with each one's Grüneisen parameter under an even pressure in brackets. At X: 2 × 67 (5.12), 2 × 106 (0.80), 2 × 131 (2.59), 2 × 132 (2.09), 2 × 200 (1.97), 2 × 240 (1.53), 2 × 290 (2.09), 2 × 299 (2.14), 2 × 360 (2.00), 2 × 1062 (0.19), 2 × 1064 (0.19), 2 × 1075 (0.19), 2 × 1210 (0.17), 2 × 1226 (0.16), 2 × 2300 (0.09), 2 × 2347 (0.12), 2 × 2357 (0.12), 2 × 2381 (0.13).", "In DFT the crystal is stable at the wavevectors that were calculated, near the volume that zero-point motion gives it, and hasn't been tested elsewhere. It is stable throughout the zone in the learned potentials PET-OMAD, PET-MAD and PET-OMat, on structures that the potentials relaxed and DFT didn't. Left out are defects, melting and other changes of phase, and any anharmonicity beyond the modes' shift with strain."], "on_the_method": {"caveats": ["The full quasi-harmonic approximation, which lets the crystal soften as it swells, runs away by 300 K. Here the full approximation takes each frequency as a straight line in the strain. In our test on seven cubic crystals, a fifth to a third of its rise over the first-order value came from that simplification."]}}, "run_times": {"this_calculation": ["PBEsol single point, 25 runs: from 3 s (12 atoms, 96 k-points) to 9 s (24 atoms, 48 k-points) on 4 vCPUs (AMD EPYC), summing to 2.2 min.", "PBEsol relaxation, 2 runs (12 atoms): 5 s (96 k-points, 7 steps) and 5 s (360 k-points, 2 steps) on 4 vCPUs (AMD EPYC).", "The learned potential PET-OMAD, relaxation, and quasi-harmonic phonons in supercells (12-atom unit cell): 1.8 min on 4 vCPUs (AMD EPYC).", "The learned potential PET-MAD, relaxation, and quasi-harmonic phonons in supercells (12-atom unit cell): 2.5 min on 4 vCPUs (AMD EPYC).", "The learned potential PET-OMat, relaxation, and quasi-harmonic phonons in supercells (12-atom unit cell): 1.8 min on 4 vCPUs (AMD EPYC).", "Together these used 34 vCPU-minutes."]}}